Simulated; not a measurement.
{"formula": "Ag2HgSiSe4", "space_group": "I-42m", "property": "Seebeck coefficient against doping and temperature", "of": {"carriers": "holes"}, "method": {"name": "Boltzmann equation at a constant relaxation time, on HSE06's bands with spin–orbit coupling, as our own script fitted them to its levels and r²SCAN's", "program": "The DFT code and BoltzTraP2 26.3.1", "known_error": "In our tests on 16 doped crystals with gaps under 1 eV in r²SCAN, it missed 66 measured coefficients by 20 μV/K in the median, and nine in ten by under 70."}, "notes": ["BoltzTraP2 interpolated the bands from 189 k-points that symmetry leaves distinct, and misses further points near the edges by about 1 meV.", "Each mass is that of one parabolic band with as many holes and the same conductivity or Seebeck coefficient. Those are of the holes alone, and count the undoped crystal's own among them.", "The values without an axis are for grains of all orientations side by side.", "While one sign of carrier conducts, the coefficient depends on how the relaxation time changes with energy, and not on its length. The second set of values has scattering in proportion to the density of states, which in doped crystals missed measurements by more, nearly always falling short, and sometimes had the wrong sign.", "Doping only moves the Fermi level in the static crystal's bands, which is crude at 10²¹ per cm³. Phonon drag and polarons are left out, and whether the crystal can be so doped or so heated isn't calculated.", "The remaining notes are on the crystal's structure and ground state.", "r²SCAN+rVV10 puts Cu's and Ag's filled d levels too high, so such a compound's gap is typically 0.6 to 1.1 eV too narrow, and can close."], "caution": "Some of these results are doubtful; see the notes after them.", "values": {"net_doping_per_cm3": [1e+18, 1e+19, 1e+20, 1e+21], "seebeck_coefficient_microvolt_per_K": {"300 K": [590, 392, 201, 65], "600 K": [682, 484, 290, 124], "900 K": [583, 539, 344, 163]}, "seebeck_coefficient_with_scattering_by_density_of_states_microvolt_per_K": {"300 K": [502, 310, 149, 19], "600 K": [605, 416, 224, 58], "900 K": [-514, 368, 275, 99]}, "seebeck_coefficient_by_axis_microvolt_per_K": {"a": {"300 K": [586, 388, 197, 60], "600 K": [674, 476, 281, 115], "900 K": [593, 528, 334, 151]}, "c": {"300 K": [634, 438, 251, 98], "600 K": [748, 550, 353, 173], "900 K": [534, 599, 405, 212]}}, "conductivity_over_relaxation_time_1e18_per_ohm_m_s": {"300 K": [0.034, 0.33, 3.2, 27], "600 K": [0.029, 0.29, 2.9, 25], "900 K": [0.029, 0.25, 2.5, 22]}, "conductivity_over_relaxation_time_by_axis_1e18_per_ohm_m_s": {"a": {"300 K": [0.047, 0.47, 4.5, 35], "600 K": [0.039, 0.39, 3.8, 31], "900 K": [0.036, 0.32, 3.2, 27]}, "c": {"300 K": [0.007, 0.07, 0.74, 12], "600 K": [0.0097, 0.097, 1.0, 12], "900 K": [0.014, 0.11, 1.1, 13]}}, "undoped_seebeck_coefficient_microvolt_per_K": {"600 K": -557, "900 K": -370}, "undoped_seebeck_coefficient_with_scattering_by_density_of_states_microvolt_per_K": {"600 K": -749, "900 K": -482}, "undoped_seebeck_coefficient_by_axis_microvolt_per_K": {"a": {"600 K": -510, "900 K": -347}, "c": {"600 K": -698, "900 K": -436}}, "undoped_conductivity_over_relaxation_time_1e18_per_ohm_m_s": {"600 K": 0.0007, "900 K": 0.027}, "undoped_conductivity_over_relaxation_time_by_axis_1e18_per_ohm_m_s": {"a": {"600 K": 0.00078, "900 K": 0.03}, "c": {"600 K": 0.00052, "900 K": 0.02}}, "undoped_carriers_of_each_sign_per_cm3": {"600 K": 3100000000000000.0, "900 K": 1.3e+17}, "fermi_level_below_the_valence_band_top_eV": {"300 K": [-0.11, -0.05, 0.02, 0.16], "600 K": [-0.28, -0.16, -0.03, 0.14], "900 K": [-0.47, -0.3, -0.11, 0.1]}, "conductivity_mass_in_electron_masses": {"300 K": [0.84, 0.84, 0.87, 1.0], "600 K": [0.96, 0.96, 0.98, 1.1], "900 K": [1.1, 1.1, 1.1, 1.3]}, "seebeck_mass_in_electron_masses": {"300 K": [2.1, 2.1, 2.1, 2.2], "600 K": [2.2, 2.2, 2.2, 2.4], "900 K": [2.2, 2.2, 2.2, 2.3]}, "highest_power_factor_over_relaxation_time_1e10_W_per_m_K2_s": {"300 K": 14, "600 K": 39, "900 K": 59}, "doping_at_that_power_factor_per_cm3": {"300 K": 2e+20, "600 K": 9e+20, "900 K": 1e+21}, "seebeck_coefficient_at_that_power_factor_microvolt_per_K": {"300 K": 146, "600 K": 131, "900 K": 163}, "gap_of_these_bands_eV": 0.94}, "structure": {"cell": {"a": 5.823, "c": 11.99}, "sites": [["Ag", "4d", 0, 0.5, 0.25], ["Hg", "2a", 0, 0, 0], ["Si", "2b", 0, 0, 0.5], ["Se", "8i", 0.2201, 0.2201, 0.3835]], "relaxed_in": "r²SCAN+rVV10", "starting_structure": "a calculated one, made by putting other elements into a structure from the Materials Project or the Crystallography Open Database and relaxing it with the learned potential PET-OMat"}, "ground_state": {"method": "r²SCAN+rVV10", "program": "dft", "energy_above_hull_meV_per_atom": 29, "magnetic_order": "none"}, "notes_on_the_results": {"notes": ["The bands are r²SCAN's, corrected by a fit to HSE06's own levels at 36 k-points. Near the edges the fit misses a point that is left out of it by about 4 meV, on average.", "The bands have a gap of 0.94 eV, against a gap of 0.35 eV in r²SCAN with spin–orbit coupling. HSE06 was made self-consistent on a thin k-mesh, which can widen a narrow gap by about 0.05 eV.", "Within 0.3 eV of their top, the valence bands have maxima at Γ (one valley), at the zone-boundary point k = (0.5, 0.5, 0) (one valley, 0.02 eV lower) and at Γ (one valley, 0.10 eV lower). Here k is in the reciprocal axes of the conventional cell. Valleys with a barrier of under 15 meV between them count as one.", "The undoped crystal's own electrons and holes change the coefficient by 10 μV/K or more up to 10¹⁸ per cm³ at 900 K, and the second set's often at heavier doping and lower temperature too. Those values hang on the gap, and on giving electrons and holes the same relaxation time.", "The undoped values hang on the gap, and the coefficient above all on the assumption that electrons and holes have the same relaxation time. At 600 K they hold only for a perfect crystal, since a real one's defects can outnumber so few carriers. At 600 K the coefficient can be tens of μV/K off, since the sums count no state over 18 kT from the Fermi level. At 300 K the gap is too wide for the sums to give them.", "The highest power factor is sought among the dopings of 10¹⁷ to 10²¹ per cm³ that give the coefficient the carriers' own sign, and leave the Fermi level within 0.5 eV of the gap. At 900 K it is still rising at one of those limits."]}, "run_times": {"this_property": ["r²SCAN single point, 2 runs (8 atoms): 10 s (75 k-points) and 15 s (200 k-points) on 4 vCPUs (AMD EPYC).", "r²SCAN single point with band energies, 2 runs (8 atoms, 147 k-points): 14 s (bands at 7 k-points) and 26 s (bands at 71 k-points) on 4 vCPUs (AMD EPYC).", "r²SCAN+SOC single point with band energies, 7 runs (8 atoms, 5×5×5 k-mesh): from 12 s (bands at 4 k-points) to 40 s (bands at 105 k-points) on 16 vCPUs (AMD EPYC), summing to 2.4 min.", "Gaussian-process model of a hybrid's correction to the bands, 3 runs: 2 s each on 4 vCPUs (AMD EPYC), summing to 6 s.", "HSE06+SOC single point with band energies, 2 runs (8 atoms, 16 k-points, light settings): 3.2 min (bands at 13 k-points) and 4.5 min (bands at 18 k-points) on 16 vCPUs (AMD EPYC).", "BoltzTraP2, band interpolation and Boltzmann transport (8 atoms, 10 bands, 189 irreducible k-points): 9 s on 4 vCPUs (AMD EPYC).", "BoltzTraP2, band interpolation and search for valleys (8 atoms, 10 bands, 189 irreducible k-points): 9 s on 4 vCPUs (AMD EPYC).", "Together these used 2.8 vCPU-hours."]}}